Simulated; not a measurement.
{"formula": "TaPdAu2", "space_group": "P2_1/m", "property": "relaxed structure and formation energy", "method": {"name": "r²SCAN", "program": "our DFT code", "known_error": "On alloys and other crystals with few anions or none in our tests, it missed measured formation enthalpies by 0.05 eV per atom and volumes by 1.5% on average. Its competing phases and elements may have used any of our builds. Put on one zero, their energies agreed within 0.13 meV per atom in nine of ten, but about one magnetic run in fifty ended in another state."}, "notes": ["A learned potential took the relaxation's first steps, and DFT finished it. No distortion of lower symmetry was looked for, except any that an order of spins or orbitals brings, so the crystal may be unstable against one.", "The values with spin–orbit coupling rest on a further run, with no atom moved and the spins started along c. All the others leave it out. In our tests on six compounds, our DFT code and VASP differed by 0.01 eV per atom on average in the coupling's effect on the formation energy.", "The hull is built from a list of measured and predicted phases of these elements, in the same method. Most of those were relaxed by a learned potential and then loosely by DFT, which in a few left the potential's cell as it was.", "In our tests the cohesive energies of 22 transition metals missed by 0.4 eV per atom on average, and a compound carries its elements' errors in proportion.", "The states at the Fermi level are averaged over about 0.1 eV.", "A label such as Au1 counts that element's sites, in the structure's order.", "The formation energy is relative to bcc Ta, fcc Pd (ferromagnetic in r²SCAN, unlike the real metal; the moments lower that metal by about 10 meV per Pd atom) and fcc Au.", "Our list of phases has no other structure of this formula, so none was compared."], "caution": "Some of these results are doubtful; see the notes after them.", "values": {"formation_energy_eV_per_atom": -0.164, "energy_above_hull_meV_per_atom": 80, "cohesive_energy_eV_per_atom": 4.89, "band_gap_eV": 0.0, "states_at_fermi_level_per_eV_per_atom": 0.46, "unenhanced_sommerfeld_coefficient_mJ_per_K2_per_mol_of_atoms": 1.09, "density_g_per_cm3": 16.79, "volume_Å3_per_atom": 16.84, "magnetic_order": "antiferromagnetic", "kind_of_order_is_decided_in_this_method": false, "net_moment_μB_per_formula_unit": 0.0, "formation_energy_with_spin_orbit_eV_per_atom": -0.178, "band_gap_with_spin_orbit_eV": 0.0, "states_at_fermi_level_with_spin_orbit_per_eV_per_atom": 0.49, "dimensions_of_bonding": 3, "is_polar": false, "nearest_neighbours_Å": {"Ta–Pd": 2.68, "Au–Au": 2.82, "Ta–Au": 2.82}, "neighbours": {"Ta": "4 Pd (2 at 2.68, 1 at 2.95 and 1 at 3.17 Å), 6 Au at 2.82 to 2.95 Å and 2 Ta at 2.96 Å [cuboctahedron]", "Pd": "4 Ta (2 at 2.68, 1 at 2.95 and 1 at 3.17 Å), 2 Pd at 2.77 Å and 6 Au at 2.83 to 3.16 Å [cuboctahedron]", "Au1": "6 Au at 2.82 to 3.12 Å, 3 Ta (2 at 2.84 and 1 at 2.95 Å) and 3 Pd (2 at 2.85 and 1 at 2.89 Å) [cuboctahedron]", "Au2": "3 Ta (1 at 2.82 and 2 at 2.83 Å), 3 Pd (2 at 2.83 and 1 at 3.16 Å) and 6 Au at 2.88 to 3.12 Å [cuboctahedron]"}, "lowest_mixture_of_other_formulas": [{"formula": "TaPd2Au2", "space_group": "C2/m", "share_of_atoms": 0.625, "formation_energy_eV_per_atom": -0.331, "structure_is_from": "Alexandria"}, {"formula": "TaAu4", "space_group": "I4/mmm", "share_of_atoms": 0.25, "formation_energy_eV_per_atom": -0.062, "structure_is_from": "Alexandria"}, {"formula": "Ta3Au2", "space_group": "I4/mmm", "share_of_atoms": 0.125, "formation_energy_eV_per_atom": -0.172, "structure_is_by_analogy": true}], "energy_above_that_mixture_meV_per_atom": 80}, "structure": {"cell": {"a": 6.121, "b": 3.726, "c": 6.57, "beta": 115.96}, "sites": [["Ta", "2e", 0.2046, 0.25, 0.1206], ["Pd", "2e", 0.6815, 0.25, 0.1096], ["Au", "2e", 0.4285, 0.25, 0.6203], ["Au", "2e", 0.9487, 0.25, 0.6442]], "relaxed_in": "r²SCAN", "before_relaxation": {"source": "a calculated one from the Alexandria database", "space_group": "P2_1/m", "cell": {"a": 6.13, "b": 3.782, "c": 6.611, "beta": 115.68}, "sites": [["Ta", "2e", 0.207, 0.25, 0.1217], ["Pd", "2e", 0.6818, 0.25, 0.1089], ["Au", "2e", 0.429, 0.25, 0.6208], ["Au", "2e", 0.9484, 0.25, 0.6456]]}}, "notes_on_the_results": {"notes": ["The magnetic order is undecided, since the lowest states are too close to rank with confidence. DFT often gives a metal weak moments that the real one lacks, so this one's may not be real."]}, "run_times": {"relaxation_and_ground_state": ["The learned potential PET-MAD, first guess at the structure, which DFT may not use (8 atoms): 14 s on 4 vCPUs (AMD EPYC).", "Our DFT code, r²SCAN single point, 6 runs (8 atoms): from 12 s (240 k-points, light settings) to 75 s (240 k-points, spin-polarised, light settings) on 4 vCPUs (AMD EPYC), summing to 2.9 min.", "Our DFT code, r²SCAN single point, 13 runs (spin-polarised): from 8 s (8 atoms, 280 k-points, light settings) to 45 s (16 atoms, 135 k-points, light settings) on 16 vCPUs (AMD EPYC), summing to 6.0 min.", "Our DFT code, r²SCAN relaxation (8 atoms, 288 k-points, spin-polarised, 7 steps): 23 s on 16 vCPUs (AMD EPYC).", "Our DFT code, r²SCAN single point with band energies (16 atoms, 336 k-points, bands at 244 k-points, spin-polarised): 77 s on 16 vCPUs (AMD EPYC).", "Our DFT code, r²SCAN single point with density of states (16 atoms, 72 k-points, 576-point k-mesh for the density of states, spin-polarised): 29 s on 16 vCPUs (AMD EPYC).", "Our DFT code, r²SCAN+SOC single point with density of states (16 atoms, 72 k-points, 576-point k-mesh for the density of states): 2.2 min on 16 vCPUs (AMD EPYC).", "Together these used 3.0 vCPU-hours."]}}